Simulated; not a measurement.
{"reaction": "Mo(NtBu)2(StBu)2 → Mo(NtBu)2(StBu) + StBu", "what": "Loss of StBu from bis(tert-butanethiolato)bis(tert-butylimido)molybdenum as a radical, in the gas", "ligands": {"NtBu": "tert-butylimido", "StBu": "tert-butanethiolato"}, "about": "Each species is calculated as one uncharged molecule in vacuum, in its lowest form found, whatever its form in a real solid, liquid or vapour. Molecules are chosen to fill series, and some have never been made.", "series": ["Loss of X from Mo(NtBu)2X2 as a radical, in the gas"], "method": {"program": "The DFT code, in Gaussian basis sets, with all electrons and scalar relativity (X2C).", "structures": "Shapes, conformers and spins were searched with the learned potential OrbMol-v2. The lowest few of each spin were then relaxed in PBE0-D3(BJ), which also gave the harmonic vibrations. That used x2c-TZVPPall on C and H, and the energies' basis on other atoms.", "energies": "Single points on those structures, each with a search for lower electronic states, in x2c-TZVPPall (quadruple zeta from K on) with added diffuse functions, and with no counterpoise correction. Open shells are unrestricted, and so is a singlet where that lowers it. Each species has the spin that is lowest in ωB97M-V, which is the main method. ωB97M(2) is a double hybrid. Its second-order term can fail badly for a partly filled d shell, above all in the first row.", "thermal_terms": "An ideal gas at 1 bar, of rigid rotors with PBE0-D3(BJ)'s unscaled harmonic vibrations. The entropy of modes under about 100 cm⁻¹ is damped by Grimme's formula. Only one conformer counts, so entropies and free energies of floppy molecules are rough. All the methods share these terms, and the spin–orbit shift.", "charges_and_bond_orders": "Intrinsic charges and spin populations come from the DFT code's own form of intrinsic atomic orbitals, and bond orders are Wiberg–Mayer indices in similar orbitals.", "spin_orbit_coupling": "Its shift is that of self-consistent two-component PBE0, in a triple-zeta basis with spin–orbit core potentials on heavy atoms. A light degenerate radical has its first-order lowering instead, and a free F, Cl or Br atom has its hydride's shift plus that lowering (an atom's from the DFT code's built-in PBE atom)."}, "check_against_measurements": "This reaction counts as unchecked, as the check had too few cases like it. On 30 measured transition metals' bond enthalpies (nearly all to F, Cl or methyl, and none of them to Zr or Hf), ωB97M-V is off by a mean of 18 kJ/mol (4.8%), and passes the marks that were set beforehand.", "check_of_the_search": "Of 139 random reactions that were searched again, with 2.5 times the effort and other random starts, 0 of 263 species and 2 of 32 saddles came out over 4 kJ/mol lower. The largest fall in a barrier was 41 kJ/mol (13%). The reaction enthalpies moved by a mean of 0.1 kJ/mol (0.04%). That leaves out 1 whose repeat hadn't ended.", "products_less_reactants": {"enthalpy_at_298_K_kJ_per_mol": {"ωB97M-V": 325.9, "PBE0-D3(BJ)": 335.7, "r²SCAN-D4": 336.2, "ωB97M(2)": 346.3}, "agreement": "The 4 values agree on its sign. They span 20 kJ/mol, or 6% of ωB97M-V's.", "its_parts_kJ_per_mol": {"ωB97M-V electronic energy": 335.6, "spin–orbit shift": -2.2, "PBE0-D3(BJ) zero-point energy": -8.1, "heating to 298 K": 0.6}, "PBE0-D3(BJ)_entropy_at_298_K_J_per_mol_K": 212, "ωB97M-V_Gibbs_energy_at_1_bar_kJ_per_mol": {"298 K": 263, "500 K": 217, "700 K": 171}, "D3(BJ)_dispersion's_part_of_PBE0's_value_kJ_per_mol": 36.5}, "the_broken_bond_in_PBE0-D3(BJ)": {"ligand": "StBu", "distances_Å": {"Mo–S": 2.333}, "bond_order": 0.9, "relaxed_force_constant_N_per_m": 207, "ligand's_intrinsic_charge_e": -0.27, "ligand's_Bader_charge_e": -0.41, "electronic_energy_to_part_the_unrelaxed_fragments_kJ_per_mol": 358, "their_relaxation_afterwards_kJ_per_mol": {"the rest": -11, "the ligand": -2}}, "ceilings_on_the_rate": {"method": "A rough ceiling, as no path was searched: the equilibrium constant, times the rate at which the two products would rejoin if every collision of hard spheres 5 Å across did so, and at most kT/h. A barrier to rejoining, a change of spin or the need to line up makes the real rate lower, perhaps by powers of ten. It's the forward rate alone, in the high-pressure limit, so a small molecule at a reactor's pressure can be far slower, and a surface far faster. The rates aren't checked against measurements, and an error of 10 kJ/mol changes one 8-fold at 300 °C. The methods share their entropies, whose error can be tenfold too, and isn't in the spread.", "200 °C": {"log10_of_the_rate_per_s": {"ωB97M-V": -15.0, "PBE0-D3(BJ)": -16.0, "r²SCAN-D4": -16.1, "ωB97M(2)": -17.2}, "spread_across_methods_in_powers_of_ten": 2.2, "in_ωB97M-V": {"set_by": "the products' parting", "ΔH_kJ_per_mol": 324, "log10_of_the_prefactor_of_exp(−ΔH/RT)_per_s": 20.8}}, "300 °C": {"log10_of_the_rate_per_s": {"ωB97M-V": -8.6, "PBE0-D3(BJ)": -9.5, "r²SCAN-D4": -9.6, "ωB97M(2)": -10.5}, "spread_across_methods_in_powers_of_ten": 1.9, "in_ωB97M-V": {"set_by": "the products' parting", "ΔH_kJ_per_mol": 323, "log10_of_the_prefactor_of_exp(−ΔH/RT)_per_s": 20.8}}, "400 °C": {"log10_of_the_rate_per_s": {"ωB97M-V": -4.2, "PBE0-D3(BJ)": -5.0, "r²SCAN-D4": -5.0, "ωB97M(2)": -5.8}, "spread_across_methods_in_powers_of_ten": 1.6, "in_ωB97M-V": {"set_by": "the products' parting", "ΔH_kJ_per_mol": 322, "log10_of_the_prefactor_of_exp(−ΔH/RT)_per_s": 20.8}}}, "species": [{"species": "Mo(NtBu)2(StBu)2", "name": "bis(tert-butanethiolato)bis(tert-butylimido)molybdenum", "formula": "C16H36MoN2S2", "spin": "singlet", "starts_relaxed": {"by the learned potential": 48, "by DFT, until clearly higher": 2}, "in_PBE0-D3(BJ)": {"bonds_to_the_centre": [{"ligand": "NtBu", "count": 2, "distances_Å": {"Mo–N": 1.728}, "bond_order": 1.85, "relaxed_force_constant_N_per_m": 673, "ligand's_intrinsic_charge_e": -0.3}, {"ligand": "StBu", "count": 2, "distances_Å": {"Mo–S": 2.333}, "bond_order": 0.9, "relaxed_force_constant_N_per_m": 207, "ligand's_intrinsic_charge_e": -0.27}], "angles_degrees": {"N–Mo–N": [114], "N–Mo–S": [102, 111], "S–Mo–S": [118]}, "centre's_charge_e": {"intrinsic": 1.13, "Bader": 2.03}, "dipole_moment_D": 1.69, "highest_filled_level_eV": -6.13, "orbital_gap_eV": 4.66, "zero_point_energy_kJ_per_mol": 1315.7, "entropy_at_298_K_J_per_mol_K": 770, "strongest_harmonic_infrared_bands_[cm⁻¹,km/mol]": [[1186, 176], [1267, 291], [1318, 149], [3045, 198], [3135, 155]], "atoms_Å": "Mo 0.000 0.000 0.000; C 2.840 1.646 -2.420; C 1.319 1.497 -2.400; C 0.844 0.729 -3.630; C 0.663 2.876 -2.342; N 0.953 0.775 -1.215; H 3.325 0.670 -2.459; H 3.181 2.163 -1.522; H 3.152 2.222 -3.293; H 1.146 1.249 -4.542; H -0.243 0.640 -3.626; H 1.271 -0.275 -3.644; H 0.944 3.466 -3.217; H -0.423 2.781 -2.317; H 0.978 3.408 -1.444; C -2.653 -1.278 -2.353; C -2.859 -0.267 -1.226; C -3.157 1.117 -1.796; C -3.999 -0.725 -0.317; N -1.657 -0.211 -0.444; H -1.835 -0.966 -3.001; H -2.406 -2.258 -1.942; H -3.562 -1.368 -2.951; H -4.088 1.100 -2.364; H -2.352 1.436 -2.459; H -3.251 1.850 -0.993; H -4.157 -0.015 0.495; H -4.926 -0.810 -0.888; H -3.768 -1.698 0.118; C 3.157 -1.106 1.002; C 2.532 -2.276 0.260; C 2.967 -2.289 -1.195; C 2.905 -3.587 0.939; S 0.682 -2.207 0.327; H 4.245 -1.224 1.021; H 2.934 -0.158 0.509; H 2.797 -1.050 2.029; H 2.540 -3.143 -1.724; H 4.058 -2.354 -1.257; H 2.646 -1.377 -1.698; H 2.440 -4.437 0.436; H 3.990 -3.720 0.905; H 2.590 -3.592 1.983; C -0.690 1.800 4.298; C -1.154 1.164 2.994; C -1.384 -0.325 3.190; C -2.417 1.845 2.493; S 0.214 1.486 1.787; H -0.492 2.866 4.169; H 0.221 1.324 4.664; H -1.468 1.685 5.058; H -0.465 -0.832 3.485; H -1.755 -0.793 2.277; H -2.132 -0.480 3.974; H -3.233 1.687 3.206; H -2.264 2.918 2.377; H -2.717 1.433 1.530"}}, {"species": "Mo(NtBu)2(StBu)", "name": "(tert-butanethiolato)bis(tert-butylimido)molybdenum", "formula": "C12H27MoN2S", "spin": "doublet", "⟨S²⟩_in_ωB97M-V": 0.76, "starts_relaxed": {"by the learned potential": 48, "by DFT, until clearly higher": 2}, "in_PBE0-D3(BJ)": {"bonds_to_the_centre": [{"ligand": "NtBu", "count": 2, "distances_Å": {"Mo–N": 1.736}, "bond_order": 1.88, "relaxed_force_constant_N_per_m": 658, "ligand's_intrinsic_charge_e": -0.37}, {"ligand": "StBu", "count": 1, "distances_Å": {"Mo–S": 2.336}, "bond_order": 0.91, "relaxed_force_constant_N_per_m": 200, "ligand's_intrinsic_charge_e": -0.32}], "angles_degrees": {"N–Mo–N": [115], "N–Mo–S": [111, 118]}, "centre's_charge_e": {"intrinsic": 1.01, "Bader": 1.76}, "centre's_intrinsic_spin_population": 1.1, "dipole_moment_D": 1.93, "highest_filled_level_eV": -5.62, "orbital_gap_eV": 3.63, "zero_point_energy_kJ_per_mol": 988.9, "entropy_at_298_K_J_per_mol_K": 652, "strongest_harmonic_infrared_bands_[cm⁻¹,km/mol]": [[1263, 282], [1314, 132], [3046, 135], [3133, 146], [3139, 137]], "atoms_Å": "Mo 0.000 0.000 0.000; C 3.285 1.337 -1.475; C 2.958 1.004 -0.021; C 2.830 2.285 0.800; C 4.047 0.108 0.567; N 1.710 0.295 0.027; H 2.503 1.962 -1.907; H 3.356 0.423 -2.066; H 4.236 1.869 -1.540; H 2.568 2.053 1.834; H 3.772 2.837 0.795; H 2.049 2.925 0.387; H 4.119 -0.822 0.002; H 3.823 -0.139 1.606; H 5.016 0.610 0.533; C -0.384 3.227 -1.991; C -1.376 2.621 -1.002; C -1.457 3.476 0.262; C -2.756 2.499 -1.646; N -0.948 1.305 -0.626; H 0.599 3.328 -1.529; H -0.287 2.590 -2.871; H -0.719 4.216 -2.310; H -2.148 3.030 0.978; H -0.476 3.548 0.735; H -1.803 4.482 0.017; H -2.707 1.868 -2.534; H -3.126 3.483 -1.938; H -3.463 2.052 -0.946; C 1.159 -2.706 2.026; C 0.322 -1.794 2.908; C 1.198 -0.762 3.599; C -0.445 -2.615 3.937; S -0.976 -0.915 1.915; H 1.872 -3.261 2.644; H 1.727 -2.131 1.293; H 0.532 -3.426 1.499; H 1.730 -0.157 2.864; H 1.933 -1.267 4.232; H 0.602 -0.097 4.225; H 0.263 -3.152 4.576; H -1.093 -3.346 3.453; H -1.061 -1.975 4.571"}}, {"species": "StBu", "name": "tert-butanethiyl radical", "formula": "C4H9S", "smiles": "CC(C)(C)[S]", "spin": "doublet", "⟨S²⟩_in_ωB97M-V": 0.753}], "run_times": ["search over shapes, conformers and spins, with the learned potential OrbMol-v2, 3 runs (14 to 57 atoms): 17 to 1,208 s each on 4 vCPUs (AMD EPYC).", "PBE0-D3(BJ) relaxations and vibrations, in the DFT code (57 atoms): 1,027 s on 32 vCPUs (AMD EPYC).", "single points in four functionals, with PBE0's charges and bond orders, in the DFT code (57 atoms): 518 s on 32 vCPUs (AMD EPYC).", "PBE0-D3(BJ) relaxations and vibrations, in the DFT code (43 atoms): 4,812 s on 16 vCPUs (AMD EPYC).", "single points in four functionals, with PBE0's charges and bond orders, in the DFT code (43 atoms): 498 s on 16 vCPUs (AMD EPYC).", "PBE0-D3(BJ) relaxations and vibrations, in the DFT code (14 atoms): 130 s on 4 vCPUs (AMD EPYC).", "single points in four functionals, with PBE0's charges and bond orders, in the DFT code (14 atoms): 138 s on 4 vCPUs (AMD EPYC).", "PBE0 single points without and with spin–orbit coupling, in the DFT code, 2 runs (43 to 57 atoms): 89 to 338 s each on 16 vCPUs (AMD EPYC).", "PBE0 single points without and with spin–orbit coupling, in the DFT code (14 atoms): 82 s on 4 vCPUs (AMD EPYC).", "PBE0-D3(BJ) single points of the two unrelaxed fragments, in the DFT code (43 atoms): 41 s on 16 vCPUs (AMD EPYC)."]}